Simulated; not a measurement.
{"material": "amorphous Ti₀.₉Y₀.₁O₁.₉₅ on GaN", "family": "amorphous insulators on GaN and silicon carbide", "design": {"channel": "GaN", "host": "Ti", "guest": "Y", "share": 0.1, "nitrogen": 0}, "what": "one periodic stack of amorphous Ti₀.₉Y₀.₁O₁.₉₅ and GaN(0001), with two interfaces", "formula": "Ga120Ti33Y4H18N120O81", "method": "Quenched from the melt with the learned potential PET-MAD, and partly relaxed in r²SCAN with the channel's inner planes held. The barriers use this stack's line-up, HSE06 edges for the channel, and dielectric-dependent PBE0 edges for the vibrating glass. The channel is two mirrored halves, whose backs are capped with hydrogen and face each other across a gap.", "check_against_measurements": {"summary": "Barriers for holes were compared with 18 photoemission values from three groups, mostly of simple oxides on GaN. A change of insulator within one group's values was 0.63 eV off, against 1.03 eV for predicting no change, but among the metal oxides alone it was hardly better than predicting no change. Barriers for electrons failed the same check (1.6 eV off, no better than no change), and oxynitrides, the interface's own dipole and the other properties are unchecked.", "properties": {"barrier for holes": {"bar": "missed, with an error in a change of 0.63 eV, where 0.5 was allowed and predicting no change gives 1.03", "least_change_taken_as_resolved": "0.65 eV"}}, "failed": {"barrier for electrons": "an error in a change of 1.63 eV, against a bar of 0.50 and 1.60 for predicting no change"}}, "known_limit": "Against 12 measured cases on GaN and SiC, ten of this method's conduction edges were within about 0.8 eV, as often high as low. MgO's was about 3 eV too low, and that of an oxide of Al and Ti 1.5 eV too high. So a change in the barrier for electrons between insulators was no better than predicting none.", "caveats": ["By our own rule, a cell is partly crystallised if its cations' strongest Bragg peak is over half a perfect crystal's. Glassy ones have 0.15 to 0.4 of it, and some lie between.", "The hybrid's gaps of these glasses can miss those of real films by about 2 eV either way. Silica's is 9.9 eV against a measured 8.9 (Afanas'ev and Stesmans, 2000), and MgO's barriers on GaN are 2.3 eV for holes and 0.1 for electrons, against a measured 1.2 and 2.8 (Supardan and colleagues, 2019)."], "against_photoemission": "This very pair wasn't compared. In the check's TiO₂ on GaN, the insulator's conduction edge over the channel's valence edge is 0.53 eV above one group's measured value, and the barrier for holes is 0.34 eV above one group's measured value. This design may miss by another amount.", "quench_ps": 13.8, "partly_crystallised": false, "strongest_bragg_peak_of_the_cations": 0.281, "barriers_ev": {"electrons": 0.606, "holes": 0.899}, "r2scan_gap_at_one_k_point_ev": 2.416, "largest_force_left_ev_angstrom": 0.085, "structure_from_learned_potential": {"lattice_angstrom": [[9.567, 5.524, 0.0], [-9.567, 5.524, 0.0], [0.0, 0.0, 46.186]], "sites_fractional": [["Ga", 0.9925, 0.4961, 0.6056], ["Ga", 0.1672, 0.8309, 0.6068], ["Ga", 0.9936, 0.9903, 0.6083], ["Ga", 0.1617, 0.3356, 0.6089], ["Ga", 0.3325, 0.6635, 0.6063], ["Ga", 0.3257, 0.1613, 0.6069], ["Ga", 0.4945, 0.4926, 0.608], ["Ga", 0.6643, 0.8302, 0.6063], ["Ga", 0.4992, 0.9973, 0.6078], ["Ga", 0.6601, 0.3282, 0.6055], ["Ga", 0.829, 0.6605, 0.6066], ["Ga", 0.833, 0.1643, 0.6071], ["N", 0.1635, 0.6619, 0.5935], ["N", 0.3339, 0.9993, 0.5933], ["N", 0.1582, 0.1642, 0.5952], ["N", 0.331, 0.496, 0.5936], ["N", 0.4983, 0.8313, 0.5929], ["N", 0.4926, 0.3271, 0.5928], ["N", 0.6606, 0.661, 0.5941], ["N", 0.833, 0.997, 0.5932], ["N", 0.6651, 0.1627, 0.5937], ["N", 0.8249, 0.4951, 0.5917], ["N", 0.9986, 0.8274, 0.5934], ["N", 0.9958, 0.3306, 0.593], ["Ga", 0.1664, 0.6662, 0.5512], ["Ga", 0.334, 0.0003, 0.5512], ["Ga", 0.1652, 0.1666, 0.5521], ["Ga", 0.3331, 0.4991, 0.5514], ["Ga", 0.4999, 0.8334, 0.551], ["Ga", 0.4989, 0.3328, 0.551], ["Ga", 0.6655, 0.6655, 0.5515], ["Ga", 0.8339, 0.9999, 0.5512], ["Ga", 0.6665, 0.1659, 0.5513], ["Ga", 0.8322, 0.4996, 0.5504], ["Ga", 0.0, 0.8327, 0.5513], ["Ga", 0.9997, 0.3328, 0.5511], ["N", 0.0, 0.5, 0.5374], ["N", 0.1667, 0.8333, 0.5374], ["N", 0.0, 0.0, 0.5374], ["N", 0.1667, 0.3333, 0.5374], ["N", 0.3333, 0.6667, 0.5374], ["N", 0.3333, 0.1667, 0.5374], ["N", 0.5, 0.5, 0.5374], ["N", 0.6667, 0.8333, 0.5374], ["N", 0.5, 0.0, 0.5374], ["N", 0.6667, 0.3333, 0.5374], ["N", 0.8333, 0.6667, 0.5374], ["N", 0.8333, 0.1667, 0.5374], ["Ga", 0.0, 0.5, 0.495], ["Ga", 0.1667, 0.8333, 0.495], ["Ga", 0.0, 0.0, 0.495], ["Ga", 0.1667, 0.3333, 0.495], ["Ga", 0.3333, 0.6667, 0.495], ["Ga", 0.3333, 0.1667, 0.495], ["Ga", 0.5, 0.5, 0.495], ["Ga", 0.6667, 0.8333, 0.495], ["Ga", 0.5, 0.0, 0.495], ["Ga", 0.6667, 0.3333, 0.495], ["Ga", 0.8333, 0.6667, 0.495], ["Ga", 0.8333, 0.1667, 0.495], ["N", 0.1667, 0.6667, 0.4812], ["N", 0.3333, 1.0, 0.4812], ["N", 0.1667, 0.1667, 0.4812], ["N", 0.3333, 0.5, 0.4812], ["N", 0.5, 0.8333, 0.4812], ["N", 0.5, 0.3333, 0.4812], ["N", 0.6667, 0.6667, 0.4812], ["N", 0.8333, 1.0, 0.4812], ["N", 0.6667, 0.1667, 0.4812], ["N", 0.8333, 0.5, 0.4812], ["N", 0.0, 0.8333, 0.4812], ["N", 1.0, 0.3333, 0.4812], ["Ga", 0.1667, 0.6667, 0.4388], ["Ga", 0.3333, 1.0, 0.4388], ["Ga", 0.1667, 0.1667, 0.4388], ["Ga", 0.3333, 0.5, 0.4388], ["Ga", 0.5, 0.8333, 0.4388], ["Ga", 0.5, 0.3333, 0.4388], ["Ga", 0.6667, 0.6667, 0.4388], ["Ga", 0.8333, 1.0, 0.4388], ["Ga", 0.6667, 0.1667, 0.4388], ["Ga", 0.8333, 0.5, 0.4388], ["Ga", 0.0, 0.8333, 0.4388], ["Ga", 1.0, 0.3333, 0.4388], ["N", 0.0, 0.5, 0.4249], ["N", 0.1667, 0.8333, 0.4249], ["N", 0.0, 0.0, 0.4249], ["N", 0.1667, 0.3333, 0.4249], ["N", 0.3333, 0.6667, 0.4249], ["N", 0.3333, 0.1667, 0.4249], ["N", 0.5, 0.5, 0.4249], ["N", 0.6667, 0.8333, 0.4249], ["N", 0.5, 0.0, 0.4249], ["N", 0.6667, 0.3333, 0.4249], ["N", 0.8333, 0.6667, 0.4249], ["N", 0.8333, 0.1667, 0.4249], ["Ga", 0.0, 0.5, 0.3826], ["Ga", 0.1667, 0.8333, 0.3826], ["Ga", 0.0, 0.0, 0.3826], ["Ga", 0.1667, 0.3333, 0.3826], ["Ga", 0.3333, 0.6667, 0.3826], ["Ga", 0.3333, 0.1667, 0.3826], ["Ga", 0.5, 0.5, 0.3826], ["Ga", 0.6667, 0.8333, 0.3826], ["Ga", 0.5, 0.0, 0.3826], ["Ga", 0.6667, 0.3333, 0.3826], ["Ga", 0.8333, 0.6667, 0.3826], ["Ga", 0.8333, 0.1667, 0.3826], ["N", 0.1667, 0.6667, 0.3687], ["N", 0.3333, 1.0, 0.3687], ["N", 0.1667, 0.1667, 0.3687], ["N", 0.3333, 0.5, 0.3687], ["N", 0.5, 0.8333, 0.3687], ["N", 0.5, 0.3333, 0.3687], ["N", 0.6667, 0.6667, 0.3687], ["N", 0.8333, 1.0, 0.3687], ["N", 0.6667, 0.1667, 0.3687], ["N", 0.8333, 0.5, 0.3687], ["N", 0.0, 0.8333, 0.3687], ["N", 1.0, 0.3333, 0.3687], ["H", 0.3333, 1.0, 0.3466], ["H", 0.1667, 0.1667, 0.3466], ["H", 0.3333, 0.5, 0.3466], ["H", 0.5, 0.8333, 0.3466], ["H", 0.6667, 0.6667, 0.3466], ["H", 0.6667, 0.1667, 0.3466], ["H", 0.8333, 0.5, 0.3466], ["H", 0.0, 0.8333, 0.3466], ["H", 1.0, 0.3333, 0.3466], ["Ga", 0.0016, 0.5022, 0.0011], ["Ga", 0.1612, 0.838, 0.998], ["Ga", 0.9969, 0.0029, 0.0007], ["Ga", 0.1603, 0.3356, 0.9993], ["Ga", 0.3289, 0.6702, 0.9986], ["Ga", 0.3289, 0.1722, 0.0001], ["Ga", 0.4931, 0.5007, 0.0014], ["Ga", 0.6664, 0.8395, 0.0016], ["Ga", 0.492, 0.0017, 0.9984], ["Ga", 0.6611, 0.3315, 0.0025], ["Ga", 0.8305, 0.6674, 0.0027], ["Ga", 0.8272, 0.1676, 0.0009], ["N", 0.1639, 0.6728, 0.0136], ["N", 0.3263, 0.0034, 0.0136], ["N", 0.1632, 0.1711, 0.0142], ["N", 0.3274, 0.5033, 0.0136], ["N", 0.4961, 0.8362, 0.0128], ["N", 0.497, 0.3367, 0.0148], ["N", 0.6629, 0.6675, 0.0146], ["N", 0.832, 0.0024, 0.0151], ["N", 0.6577, 0.1638, 0.0146], ["N", 0.832, 0.5, 0.0142], ["N", 0.9958, 0.8346, 0.014], ["N", 0.9965, 0.3353, 0.0146], ["Ga", 0.1667, 0.6681, 0.0558], ["Ga", 0.3324, 0.0004, 0.0556], ["Ga", 0.1666, 0.1676, 0.0561], ["Ga", 0.3319, 0.5005, 0.0559], ["Ga", 0.499, 0.8338, 0.0556], ["Ga", 0.4992, 0.3334, 0.0567], ["Ga", 0.666, 0.6667, 0.0567], ["Ga", 0.8337, 0.0004, 0.0566], ["Ga", 0.6652, 0.1653, 0.0564], ["Ga", 0.8337, 0.4998, 0.0566], ["Ga", 0.0007, 0.8341, 0.0562], ["Ga", 1.0, 0.3334, 0.0563], ["N", 0.0, 0.5, 0.0701], ["N", 0.1667, 0.8333, 0.0701], ["N", 0.0, 0.0, 0.0701], ["N", 0.1667, 0.3333, 0.0701], ["N", 0.3333, 0.6667, 0.0701], ["N", 0.3333, 0.1667, 0.0701], ["N", 0.5, 0.5, 0.0701], ["N", 0.6667, 0.8333, 0.0701], ["N", 0.5, 0.0, 0.0701], ["N", 0.6667, 0.3333, 0.0701], ["N", 0.8333, 0.6667, 0.0701], ["N", 0.8333, 0.1667, 0.0701], ["Ga", 0.0, 0.5, 0.1125], ["Ga", 0.1667, 0.8333, 0.1125], ["Ga", 0.0, 0.0, 0.1125], ["Ga", 0.1667, 0.3333, 0.1125], ["Ga", 0.3333, 0.6667, 0.1125], ["Ga", 0.3333, 0.1667, 0.1125], ["Ga", 0.5, 0.5, 0.1125], ["Ga", 0.6667, 0.8333, 0.1125], ["Ga", 0.5, 0.0, 0.1125], ["Ga", 0.6667, 0.3333, 0.1125], ["Ga", 0.8333, 0.6667, 0.1125], ["Ga", 0.8333, 0.1667, 0.1125], ["N", 0.1667, 0.6667, 0.1263], ["N", 0.3333, 1.0, 0.1263], ["N", 0.1667, 0.1667, 0.1263], ["N", 0.3333, 0.5, 0.1263], ["N", 0.5, 0.8333, 0.1263], ["N", 0.5, 0.3333, 0.1263], ["N", 0.6667, 0.6667, 0.1263], ["N", 0.8333, 1.0, 0.1263], ["N", 0.6667, 0.1667, 0.1263], ["N", 0.8333, 0.5, 0.1263], ["N", 0.0, 0.8333, 0.1263], ["N", 1.0, 0.3333, 0.1263], ["Ga", 0.1667, 0.6667, 0.1687], ["Ga", 0.3333, 1.0, 0.1687], ["Ga", 0.1667, 0.1667, 0.1687], ["Ga", 0.3333, 0.5, 0.1687], ["Ga", 0.5, 0.8333, 0.1687], ["Ga", 0.5, 0.3333, 0.1687], ["Ga", 0.6667, 0.6667, 0.1687], ["Ga", 0.8333, 1.0, 0.1687], ["Ga", 0.6667, 0.1667, 0.1687], ["Ga", 0.8333, 0.5, 0.1687], ["Ga", 0.0, 0.8333, 0.1687], ["Ga", 1.0, 0.3333, 0.1687], ["N", 0.0, 0.5, 0.1826], ["N", 0.1667, 0.8333, 0.1826], ["N", 0.0, 0.0, 0.1826], ["N", 0.1667, 0.3333, 0.1826], ["N", 0.3333, 0.6667, 0.1826], ["N", 0.3333, 0.1667, 0.1826], ["N", 0.5, 0.5, 0.1826], ["N", 0.6667, 0.8333, 0.1826], ["N", 0.5, 0.0, 0.1826], ["N", 0.6667, 0.3333, 0.1826], ["N", 0.8333, 0.6667, 0.1826], ["N", 0.8333, 0.1667, 0.1826], ["Ga", 0.0, 0.5, 0.2249], ["Ga", 0.1667, 0.8333, 0.2249], ["Ga", 0.0, 0.0, 0.2249], ["Ga", 0.1667, 0.3333, 0.2249], ["Ga", 0.3333, 0.6667, 0.2249], ["Ga", 0.3333, 0.1667, 0.2249], ["Ga", 0.5, 0.5, 0.2249], ["Ga", 0.6667, 0.8333, 0.2249], ["Ga", 0.5, 0.0, 0.2249], ["Ga", 0.6667, 0.3333, 0.2249], ["Ga", 0.8333, 0.6667, 0.2249], ["Ga", 0.8333, 0.1667, 0.2249], ["N", 0.1667, 0.6667, 0.2388], ["N", 0.3333, 1.0, 0.2388], ["N", 0.1667, 0.1667, 0.2388], ["N", 0.3333, 0.5, 0.2388], ["N", 0.5, 0.8333, 0.2388], ["N", 0.5, 0.3333, 0.2388], ["N", 0.6667, 0.6667, 0.2388], ["N", 0.8333, 1.0, 0.2388], ["N", 0.6667, 0.1667, 0.2388], ["N", 0.8333, 0.5, 0.2388], ["N", 0.0, 0.8333, 0.2388], ["N", 1.0, 0.3333, 0.2388], ["H", 0.3333, 1.0, 0.2609], ["H", 0.1667, 0.1667, 0.2609], ["H", 0.3333, 0.5, 0.2609], ["H", 0.5, 0.8333, 0.2609], ["H", 0.6667, 0.6667, 0.2609], ["H", 0.6667, 0.1667, 0.2609], ["H", 0.8333, 0.5, 0.2609], ["H", 0.0, 0.8333, 0.2609], ["H", 1.0, 0.3333, 0.2609], ["Ti", 0.5612, 0.6641, 0.7155], ["O", 0.1075, 0.3969, 0.704], ["Y", 0.0981, 0.7296, 0.7185], ["O", 0.9008, 0.2777, 0.8069], ["O", 0.3038, 0.0386, 0.8122], ["O", 0.2368, 0.6525, 0.7411], ["Ti", 0.3078, 0.2146, 0.7383], ["Ti", 0.497, 0.7921, 0.8345], ["Ti", 0.4402, 0.8458, 0.7275], ["O", 0.4649, 0.8963, 0.909], ["O", 0.7544, 0.1726, 0.8589], ["O", 0.8072, 0.6379, 0.9612], ["O", 0.0657, 0.155, 0.6844], ["O", 0.7374, 0.7638, 0.696], ["O", 0.3881, 0.5506, 0.6984], ["O", 0.6848, 0.8243, 0.9623], ["Ti", 0.3145, 0.4551, 0.8112], ["O", 0.7478, 0.653, 0.8052], ["O", 0.0558, 0.8905, 0.696], ["O", 0.4483, 0.9974, 0.9597], ["O", 0.2566, 0.5301, 0.7833], ["O", 0.1489, 0.3798, 0.6471], ["O", 0.8166, 0.6481, 0.6465], ["O", 0.9937, 0.834, 0.7992], ["O", 0.5189, 0.8369, 0.6929], ["O", 0.7866, 0.0084, 0.9004], ["O", 0.4979, 0.9635, 0.8507], ["O", 0.8458, 0.336, 0.6897], ["Ti", 0.3034, 0.3299, 0.9345], ["O", 0.3259, 0.1957, 0.6992], ["O", 0.9961, 0.9471, 0.6476], ["Ti", 0.6682, 0.9724, 0.6675], ["O", 0.9583, 0.8911, 0.9083], ["Y", 0.494, 0.1919, 0.93], ["O", 0.2924, 0.4875, 0.9145], ["Ti", 0.3125, 0.8552, 0.9334], ["Ti", 0.1127, 0.9789, 0.9319], ["O", 0.1798, 0.6446, 0.6833], ["Ti", 0.8086, 0.4481, 0.6686], ["O", 0.7707, 0.4442, 0.8046], ["Ti", 0.6193, 0.4662, 0.8223], ["O", 0.2169, 0.8513, 0.6454], ["O", 0.6531, 0.169, 0.9057], ["Ti", 0.1475, 0.063, 0.6752], ["O", 0.1841, 0.6785, 0.9133], ["Ti", 0.8218, 0.8501, 0.813], ["O", 0.4944, 0.5219, 0.9611], ["O", 0.3448, 0.2177, 0.9611], ["O", 0.9421, 0.4856, 0.6432], ["Ti", 0.2281, 0.6904, 0.7832], ["O", 0.1605, 0.286, 0.8158], ["O", 0.9832, 0.3521, 0.9094], ["Ti", 0.7975, 0.8574, 0.8881], ["Ti", 0.8304, 0.3232, 0.8891], ["Ti", 0.1928, 0.4453, 0.7403], ["O", 0.3107, 0.3757, 0.7445], ["Ti", 0.1672, 0.9583, 0.7845], ["O", 0.7956, 0.0715, 0.6979], ["Ti", 0.6127, 0.0006, 0.8862], ["O", 0.7211, 0.3449, 0.7447], ["O", 0.9954, 0.505, 0.96], ["O", 0.0627, 0.6236, 0.8012], ["O", 0.0442, 0.3013, 0.7572], ["O", 0.1503, 0.8538, 0.9579], ["Ti", 0.3304, 0.8199, 0.667], ["Ti", 0.7798, 0.3, 0.8293], ["Ti", 0.9014, 0.626, 0.7912], ["O", 0.5514, 0.018, 0.7407], ["O", 0.7923, 0.4516, 0.9106], ["Ti", 0.0033, 0.2109, 0.7924], ["O", 0.6098, 0.1351, 0.7973], ["O", 0.9063, 0.0213, 0.795], ["O", 0.8205, 0.1583, 0.9628], ["O", 0.9043, 0.624, 0.7521], ["O", 0.5142, 0.978, 0.6482], ["Ti", 0.6593, 0.6669, 0.9481], ["O", 0.3721, 0.7988, 0.8061], ["O", 0.6399, 0.8254, 0.8128], ["O", 0.6685, 0.338, 0.9621], ["O", 0.4713, 0.4483, 0.6476], ["O", 0.5192, 0.7454, 0.7438], ["O", 0.4465, 0.3616, 0.9107], ["O", 0.4423, 0.1974, 0.757], ["O", 0.3194, 0.8861, 0.7041], ["Y", 0.9551, 0.1583, 0.933], ["O", 0.157, 0.3493, 0.9593], ["Ti", 0.4788, 0.3149, 0.6669], ["O", 0.163, 0.167, 0.9183], ["Ti", 0.8276, 0.4854, 0.947], ["O", 0.8571, 0.8736, 0.8511], ["O", 0.2958, 0.6785, 0.9594], ["Ti", 0.7373, 0.5018, 0.7272], ["O", 0.6346, 0.3199, 0.6456], ["O", 0.286, 0.9965, 0.9158], ["O", 0.6099, 0.5252, 0.8561], ["O", 0.6207, 0.5612, 0.7375], ["O", 0.6711, 0.6879, 0.9092], ["Ti", 0.5936, 0.1791, 0.7592], ["Ti", 0.4766, 0.0868, 0.8257], ["O", 0.5701, 0.2657, 0.8381], ["Y", 0.4744, 0.5595, 0.8838], ["O", 0.2052, 0.8428, 0.7636], ["Ti", 0.2394, 0.5191, 0.674], ["O", 0.693, 0.8564, 0.6457], ["O", 0.3136, 0.1567, 0.6472], ["O", 0.5903, 0.8059, 0.8709], ["O", 0.1584, 0.0779, 0.7583], ["O", 0.0163, 0.0139, 0.9612], ["O", 0.6238, 0.4055, 0.6942], ["O", 0.3814, 0.5892, 0.841], ["O", 0.8809, 0.609, 0.6966], ["Ti", 0.1693, 0.5355, 0.9326], ["O", 0.3504, 0.6738, 0.6462], ["Ti", 0.9318, 0.2268, 0.6825], ["Ti", 0.8799, 0.7817, 0.6747], ["O", 0.8754, 0.4309, 0.8564], ["O", 0.4561, 0.4235, 0.804], ["O", 0.828, 0.148, 0.6473]]}, "structure_after_r2scan": {"lattice_angstrom": [[9.567, 5.524, 0.0], [-9.567, 5.524, 0.0], [0.0, 0.0, 46.186]], "sites_fractional": [["Ga", 0.9986, 0.4998, 0.6058], ["Ga", 0.1737, 0.8328, 0.6074], ["Ga", 0.0008, 0.9926, 0.6089], ["Ga", 0.1662, 0.3383, 0.6093], ["Ga", 0.3386, 0.666, 0.6062], ["Ga", 0.3333, 0.1647, 0.6073], ["Ga", 0.4999, 0.4945, 0.6081], ["Ga", 0.6709, 0.8328, 0.6062], ["Ga", 0.5054, 0.9998, 0.6078], ["Ga", 0.6666, 0.331, 0.6059], ["Ga", 0.8349, 0.6634, 0.607], ["Ga", 0.8397, 0.1673, 0.6055], ["N", 0.17, 0.6649, 0.5935], ["N", 0.339, 0.0011, 0.5935], ["N", 0.1646, 0.1673, 0.5957], ["N", 0.3357, 0.4976, 0.5939], ["N", 0.5044, 0.8338, 0.5929], ["N", 0.4992, 0.3298, 0.5929], ["N", 0.6659, 0.6629, 0.5942], ["N", 0.8398, 0.9991, 0.5929], ["N", 0.6701, 0.1654, 0.5935], ["N", 0.8304, 0.4976, 0.592], ["N", 0.0047, 0.8295, 0.5936], ["N", 0.0023, 0.3351, 0.5928], ["Ga", 0.1671, 0.6667, 0.5512], ["Ga", 0.3345, 0.0004, 0.5514], ["Ga", 0.1658, 0.167, 0.5524], ["Ga", 0.3335, 0.4991, 0.5516], ["Ga", 0.5007, 0.8338, 0.551], ["Ga", 0.4998, 0.333, 0.5511], ["Ga", 0.6662, 0.6657, 0.5516], ["Ga", 0.8348, 0.9999, 0.5511], ["Ga", 0.6667, 0.1663, 0.5512], ["Ga", 0.8327, 0.4999, 0.5506], ["Ga", 0.0007, 0.833, 0.5515], ["Ga", 0.0008, 0.3338, 0.551], ["N", 0.0, 0.5, 0.5374], ["N", 0.1667, 0.8333, 0.5374], ["N", 0.0, 0.0, 0.5374], ["N", 0.1667, 0.3333, 0.5374], ["N", 0.3333, 0.6667, 0.5374], ["N", 0.3333, 0.1667, 0.5374], ["N", 0.5, 0.5, 0.5374], ["N", 0.6667, 0.8333, 0.5374], ["N", 0.5, 0.0, 0.5374], ["N", 0.6667, 0.3333, 0.5374], ["N", 0.8333, 0.6667, 0.5374], ["N", 0.8333, 0.1667, 0.5374], ["Ga", 0.0, 0.5, 0.495], ["Ga", 0.1667, 0.8333, 0.495], ["Ga", 0.0, 0.0, 0.495], ["Ga", 0.1667, 0.3333, 0.495], ["Ga", 0.3333, 0.6667, 0.495], ["Ga", 0.3333, 0.1667, 0.495], ["Ga", 0.5, 0.5, 0.495], ["Ga", 0.6667, 0.8333, 0.495], ["Ga", 0.5, 0.0, 0.495], ["Ga", 0.6667, 0.3333, 0.495], ["Ga", 0.8333, 0.6667, 0.495], ["Ga", 0.8333, 0.1667, 0.495], ["N", 0.1667, 0.6667, 0.4812], ["N", 0.3333, 1.0, 0.4812], ["N", 0.1667, 0.1667, 0.4812], ["N", 0.3333, 0.5, 0.4812], ["N", 0.5, 0.8333, 0.4812], ["N", 0.5, 0.3333, 0.4812], ["N", 0.6667, 0.6667, 0.4812], ["N", 0.8333, 1.0, 0.4812], ["N", 0.6667, 0.1667, 0.4812], ["N", 0.8333, 0.5, 0.4812], ["N", 0.0, 0.8333, 0.4812], ["N", 1.0, 0.3333, 0.4812], ["Ga", 0.1667, 0.6667, 0.4388], ["Ga", 0.3333, 1.0, 0.4388], ["Ga", 0.1667, 0.1667, 0.4388], ["Ga", 0.3333, 0.5, 0.4388], ["Ga", 0.5, 0.8333, 0.4388], ["Ga", 0.5, 0.3333, 0.4388], ["Ga", 0.6667, 0.6667, 0.4388], ["Ga", 0.8333, 1.0, 0.4388], ["Ga", 0.6667, 0.1667, 0.4388], ["Ga", 0.8333, 0.5, 0.4388], ["Ga", 0.0, 0.8333, 0.4388], ["Ga", 1.0, 0.3333, 0.4388], ["N", 0.0, 0.5, 0.4249], ["N", 0.1667, 0.8333, 0.4249], ["N", 0.0, 0.0, 0.4249], ["N", 0.1667, 0.3333, 0.4249], ["N", 0.3333, 0.6667, 0.4249], ["N", 0.3333, 0.1667, 0.4249], ["N", 0.5, 0.5, 0.4249], ["N", 0.6667, 0.8333, 0.4249], ["N", 0.5, 0.0, 0.4249], ["N", 0.6667, 0.3333, 0.4249], ["N", 0.8333, 0.6667, 0.4249], ["N", 0.8333, 0.1667, 0.4249], ["Ga", 0.0, 0.5, 0.3826], ["Ga", 0.1667, 0.8333, 0.3826], ["Ga", 0.0, 0.0, 0.3826], ["Ga", 0.1667, 0.3333, 0.3826], ["Ga", 0.3333, 0.6667, 0.3826], ["Ga", 0.3333, 0.1667, 0.3826], ["Ga", 0.5, 0.5, 0.3826], ["Ga", 0.6667, 0.8333, 0.3826], ["Ga", 0.5, 0.0, 0.3826], ["Ga", 0.6667, 0.3333, 0.3826], ["Ga", 0.8333, 0.6667, 0.3826], ["Ga", 0.8333, 0.1667, 0.3826], ["N", 0.1667, 0.6667, 0.3687], ["N", 0.3333, 1.0, 0.3687], ["N", 0.1667, 0.1667, 0.3687], ["N", 0.3333, 0.5, 0.3687], ["N", 0.5, 0.8333, 0.3687], ["N", 0.5, 0.3333, 0.3687], ["N", 0.6667, 0.6667, 0.3687], ["N", 0.8333, 1.0, 0.3687], ["N", 0.6667, 0.1667, 0.3687], ["N", 0.8333, 0.5, 0.3687], ["N", 0.0, 0.8333, 0.3687], ["N", 1.0, 0.3333, 0.3687], ["H", 0.3333, 1.0, 0.3466], ["H", 0.1667, 0.1667, 0.3466], ["H", 0.3333, 0.5, 0.3466], ["H", 0.5, 0.8333, 0.3466], ["H", 0.6667, 0.6667, 0.3466], ["H", 0.6667, 0.1667, 0.3466], ["H", 0.8333, 0.5, 0.3466], ["H", 0.0, 0.8333, 0.3466], ["H", 1.0, 0.3333, 0.3466], ["Ga", 0.0039, 0.5016, 0.0011], ["Ga", 0.1638, 0.8374, 0.9981], ["Ga", 0.9993, 0.0029, 0.0007], ["Ga", 0.1627, 0.3349, 0.9992], ["Ga", 0.3306, 0.6692, 0.9988], ["Ga", 0.3309, 0.171, 0.9999], ["Ga", 0.4948, 0.4997, 0.0015], ["Ga", 0.6678, 0.8383, 0.0015], ["Ga", 0.4936, 0.0002, 0.9985], ["Ga", 0.6627, 0.3306, 0.0023], ["Ga", 0.8326, 0.6666, 0.0029], ["Ga", 0.8294, 0.1674, 0.0004], ["N", 0.1661, 0.6724, 0.0136], ["N", 0.3286, 0.0028, 0.0135], ["N", 0.1658, 0.171, 0.0141], ["N", 0.3295, 0.5027, 0.0136], ["N", 0.4978, 0.8351, 0.0129], ["N", 0.4986, 0.3356, 0.0146], ["N", 0.6647, 0.6666, 0.0146], ["N", 0.8336, 0.0018, 0.0148], ["N", 0.6599, 0.1632, 0.0143], ["N", 0.8338, 0.4991, 0.0142], ["N", 0.9981, 0.8343, 0.0139], ["N", 0.9989, 0.3348, 0.0145], ["Ga", 0.1669, 0.6681, 0.0558], ["Ga", 0.3327, 0.0004, 0.0556], ["Ga", 0.167, 0.1678, 0.0561], ["Ga", 0.3321, 0.5004, 0.0559], ["Ga", 0.4992, 0.8337, 0.0556], ["Ga", 0.4994, 0.3332, 0.0566], ["Ga", 0.6662, 0.6666, 0.0567], ["Ga", 0.8339, 0.0005, 0.0565], ["Ga", 0.6654, 0.1652, 0.0562], ["Ga", 0.8339, 0.4996, 0.0566], ["Ga", 0.001, 0.8342, 0.0562], ["Ga", 0.0002, 0.3333, 0.0562], ["N", 0.0, 0.5, 0.0701], ["N", 0.1667, 0.8333, 0.0701], ["N", 0.0, 0.0, 0.0701], ["N", 0.1667, 0.3333, 0.0701], ["N", 0.3333, 0.6667, 0.0701], ["N", 0.3333, 0.1667, 0.0701], ["N", 0.5, 0.5, 0.0701], ["N", 0.6667, 0.8333, 0.0701], ["N", 0.5, 0.0, 0.0701], ["N", 0.6667, 0.3333, 0.0701], ["N", 0.8333, 0.6667, 0.0701], ["N", 0.8333, 0.1667, 0.0701], ["Ga", 0.0, 0.5, 0.1125], ["Ga", 0.1667, 0.8333, 0.1125], ["Ga", 0.0, 0.0, 0.1125], ["Ga", 0.1667, 0.3333, 0.1125], ["Ga", 0.3333, 0.6667, 0.1125], ["Ga", 0.3333, 0.1667, 0.1125], ["Ga", 0.5, 0.5, 0.1125], ["Ga", 0.6667, 0.8333, 0.1125], ["Ga", 0.5, 0.0, 0.1125], ["Ga", 0.6667, 0.3333, 0.1125], ["Ga", 0.8333, 0.6667, 0.1125], ["Ga", 0.8333, 0.1667, 0.1125], ["N", 0.1667, 0.6667, 0.1263], ["N", 0.3333, 1.0, 0.1263], ["N", 0.1667, 0.1667, 0.1263], ["N", 0.3333, 0.5, 0.1263], ["N", 0.5, 0.8333, 0.1263], ["N", 0.5, 0.3333, 0.1263], ["N", 0.6667, 0.6667, 0.1263], ["N", 0.8333, 1.0, 0.1263], ["N", 0.6667, 0.1667, 0.1263], ["N", 0.8333, 0.5, 0.1263], ["N", 0.0, 0.8333, 0.1263], ["N", 1.0, 0.3333, 0.1263], ["Ga", 0.1667, 0.6667, 0.1687], ["Ga", 0.3333, 1.0, 0.1687], ["Ga", 0.1667, 0.1667, 0.1687], ["Ga", 0.3333, 0.5, 0.1687], ["Ga", 0.5, 0.8333, 0.1687], ["Ga", 0.5, 0.3333, 0.1687], ["Ga", 0.6667, 0.6667, 0.1687], ["Ga", 0.8333, 1.0, 0.1687], ["Ga", 0.6667, 0.1667, 0.1687], ["Ga", 0.8333, 0.5, 0.1687], ["Ga", 0.0, 0.8333, 0.1687], ["Ga", 1.0, 0.3333, 0.1687], ["N", 0.0, 0.5, 0.1826], ["N", 0.1667, 0.8333, 0.1826], ["N", 0.0, 0.0, 0.1826], ["N", 0.1667, 0.3333, 0.1826], ["N", 0.3333, 0.6667, 0.1826], ["N", 0.3333, 0.1667, 0.1826], ["N", 0.5, 0.5, 0.1826], ["N", 0.6667, 0.8333, 0.1826], ["N", 0.5, 0.0, 0.1826], ["N", 0.6667, 0.3333, 0.1826], ["N", 0.8333, 0.6667, 0.1826], ["N", 0.8333, 0.1667, 0.1826], ["Ga", 0.0, 0.5, 0.2249], ["Ga", 0.1667, 0.8333, 0.2249], ["Ga", 0.0, 0.0, 0.2249], ["Ga", 0.1667, 0.3333, 0.2249], ["Ga", 0.3333, 0.6667, 0.2249], ["Ga", 0.3333, 0.1667, 0.2249], ["Ga", 0.5, 0.5, 0.2249], ["Ga", 0.6667, 0.8333, 0.2249], ["Ga", 0.5, 0.0, 0.2249], ["Ga", 0.6667, 0.3333, 0.2249], ["Ga", 0.8333, 0.6667, 0.2249], ["Ga", 0.8333, 0.1667, 0.2249], ["N", 0.1667, 0.6667, 0.2388], ["N", 0.3333, 1.0, 0.2388], ["N", 0.1667, 0.1667, 0.2388], ["N", 0.3333, 0.5, 0.2388], ["N", 0.5, 0.8333, 0.2388], ["N", 0.5, 0.3333, 0.2388], ["N", 0.6667, 0.6667, 0.2388], ["N", 0.8333, 1.0, 0.2388], ["N", 0.6667, 0.1667, 0.2388], ["N", 0.8333, 0.5, 0.2388], ["N", 0.0, 0.8333, 0.2388], ["N", 1.0, 0.3333, 0.2388], ["H", 0.3333, 1.0, 0.2609], ["H", 0.1667, 0.1667, 0.2609], ["H", 0.3333, 0.5, 0.2609], ["H", 0.5, 0.8333, 0.2609], ["H", 0.6667, 0.6667, 0.2609], ["H", 0.6667, 0.1667, 0.2609], ["H", 0.8333, 0.5, 0.2609], ["H", 0.0, 0.8333, 0.2609], ["H", 1.0, 0.3333, 0.2609], ["Ti", 0.5751, 0.6874, 0.7161], ["O", 0.1291, 0.3949, 0.7034], ["Y", 0.1195, 0.7343, 0.7199], ["O", 0.9534, 0.3003, 0.8114], ["O", 0.3368, 0.0401, 0.8106], ["O", 0.1723, 0.592, 0.7447], ["Ti", 0.3395, 0.2227, 0.7386], ["Ti", 0.5161, 0.789, 0.8334], ["Ti", 0.4992, 0.9066, 0.7253], ["O", 0.4731, 0.9028, 0.908], ["O", 0.7783, 0.1805, 0.8586], ["O", 0.8107, 0.6365, 0.9616], ["O", 0.0964, 0.1644, 0.6831], ["O", 0.757, 0.7639, 0.6974], ["O", 0.4186, 0.5658, 0.6968], ["O", 0.6831, 0.8193, 0.9622], ["Ti", 0.3466, 0.4549, 0.8099], ["O", 0.7782, 0.6554, 0.8081], ["O", 0.0795, 0.8963, 0.6959], ["O", 0.4544, 0.9934, 0.9595], ["O", 0.2762, 0.521, 0.7827], ["O", 0.1512, 0.3822, 0.6478], ["O", 0.8291, 0.6572, 0.6467], ["O", 0.0227, 0.8413, 0.7998], ["O", 0.562, 0.861, 0.6931], ["O", 0.7948, 0.0059, 0.9013], ["O", 0.5246, 0.9664, 0.8486], ["O", 0.8689, 0.3402, 0.6885], ["Ti", 0.3111, 0.3266, 0.9343], ["O", 0.356, 0.2012, 0.6996], ["O", 0.016, 0.9517, 0.6478], ["Ti", 0.7003, 0.9918, 0.6653], ["O", 0.9644, 0.888, 0.9097], ["Y", 0.5018, 0.1854, 0.9298], ["O", 0.3019, 0.4855, 0.9142], ["Ti", 0.3166, 0.8526, 0.9333], ["Ti", 0.1213, 0.9814, 0.9325], ["O", 0.2094, 0.6522, 0.6858], ["Ti", 0.8272, 0.4547, 0.6697], ["O", 0.7934, 0.4428, 0.8023], ["Ti", 0.6447, 0.4653, 0.8231], ["O", 0.2331, 0.8496, 0.6458], ["O", 0.6642, 0.1715, 0.9042], ["Ti", 0.1728, 0.0673, 0.675], ["O", 0.1934, 0.6777, 0.9133], ["Ti", 0.8466, 0.8516, 0.815], ["O", 0.4979, 0.5139, 0.9611], ["O", 0.3453, 0.2073, 0.9605], ["O", 0.9608, 0.5039, 0.6437], ["Ti", 0.2407, 0.6785, 0.7826], ["O", 0.2012, 0.2813, 0.8154], ["O", 0.9944, 0.3552, 0.9094], ["Ti", 0.8051, 0.8539, 0.8895], ["Ti", 0.8416, 0.3272, 0.889], ["Ti", 0.1844, 0.4254, 0.7426], ["O", 0.3198, 0.3708, 0.7438], ["Ti", 0.1969, 0.9548, 0.7842], ["O", 0.8317, 0.0801, 0.695], ["Ti", 0.6237, 0.9987, 0.8859], ["O", 0.7579, 0.3909, 0.7429], ["O", 1.0, 0.5038, 0.9601], ["O", 0.084, 0.6281, 0.8021], ["O", 0.0432, 0.2737, 0.758], ["O", 0.1574, 0.8529, 0.958], ["Ti", 0.3521, 0.8249, 0.6666], ["Ti", 0.8122, 0.3082, 0.829], ["Ti", 0.9241, 0.6331, 0.7912], ["O", 0.6189, 0.0833, 0.7359], ["O", 0.8009, 0.4531, 0.9108], ["Ti", 0.0341, 0.2126, 0.7955], ["O", 0.6506, 0.1501, 0.7964], ["O", 0.9312, 0.0268, 0.7985], ["O", 0.8284, 0.1633, 0.9623], ["O", 0.9228, 0.6566, 0.7524], ["O", 0.53, 0.9821, 0.6479], ["Ti", 0.6616, 0.6626, 0.9485], ["O", 0.3914, 0.7871, 0.8057], ["O", 0.6632, 0.821, 0.8129], ["O", 0.6717, 0.3361, 0.9619], ["O", 0.4796, 0.4504, 0.6476], ["O", 0.5082, 0.7652, 0.7436], ["O", 0.4531, 0.3549, 0.9106], ["O", 0.4844, 0.2247, 0.7583], ["O", 0.3492, 0.8959, 0.7051], ["Y", 0.9632, 0.1591, 0.9331], ["O", 0.1642, 0.3482, 0.9591], ["Ti", 0.4989, 0.3257, 0.6678], ["O", 0.1688, 0.1661, 0.9177], ["Ti", 0.8325, 0.4843, 0.9473], ["O", 0.8744, 0.8728, 0.853], ["O", 0.3021, 0.6746, 0.9593], ["Ti", 0.7573, 0.5407, 0.7264], ["O", 0.6516, 0.3278, 0.6463], ["O", 0.2908, 0.9941, 0.9159], ["O", 0.6242, 0.5192, 0.8567], ["O", 0.6272, 0.5832, 0.7388], ["O", 0.6777, 0.6824, 0.9097], ["Ti", 0.6452, 0.2252, 0.7595], ["Ti", 0.511, 0.0941, 0.8237], ["O", 0.5942, 0.2694, 0.8374], ["Y", 0.4856, 0.5536, 0.8833], ["O", 0.2418, 0.8422, 0.763], ["Ti", 0.2593, 0.5237, 0.675], ["O", 0.7136, 0.8647, 0.6452], ["O", 0.3337, 0.1616, 0.6473], ["O", 0.6027, 0.8032, 0.8712], ["O", 0.1945, 0.0747, 0.7575], ["O", 0.0216, 0.0152, 0.9614], ["O", 0.6457, 0.4287, 0.6941], ["O", 0.4028, 0.5842, 0.8402], ["O", 0.9065, 0.6204, 0.6964], ["Ti", 0.1784, 0.5327, 0.9324], ["O", 0.3653, 0.6777, 0.6459], ["Ti", 0.9654, 0.2412, 0.6802], ["Ti", 0.9007, 0.788, 0.6752], ["O", 0.887, 0.4395, 0.8568], ["O", 0.4937, 0.4327, 0.8016], ["O", 0.847, 0.1599, 0.6454]]}, "definitions": "The barrier for holes is the channel's valence edge less the insulator's, and that for electrons is the insulator's conduction edge less the channel's. By our own rule, the glass's valence edge passes over one filled level for every 20 anions, which in oxides usually puts it 0.2 to 0.7 eV under the highest, and with nitrogen can put it further. Its conduction edge passes over up to as many empty levels that are spread over fewer than ten atoms.", "run_times": ["r²SCAN and HSE06 on the channel's crystal (4 atoms): 11 s on 16 vCPUs (Intel Xeon).", "melt, quench and vibrations of the glass with PET-MAD, 6 runs (106 atoms): 1,101 to 1,842 s each on 4 vCPUs (AMD EPYC, Intel Xeon).", "r²SCAN relaxation of the glass in the DFT code, 6 runs (106 atoms): 194 to 820 s each on 16 vCPUs (Intel Xeon).", "levels of the glass in the DFT code, once with HSE06 and twice with dielectric-dependent PBE0, 6 runs (106 atoms): 251 to 844 s each on 16 vCPUs (AMD EPYC, Intel Xeon).", "melt and quench of the insulator on the channel with PET-MAD, 10 runs (286 atoms): 1,001 to 1,907 s each on 16 vCPUs (AMD EPYC).", "r²SCAN relaxation of the stack in the DFT code, 10 runs (376 atoms): 337 to 769 s each on 16 vCPUs (AMD EPYC, Intel Xeon)."]}